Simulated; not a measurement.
{"formula": "Fe2Ni3Pd4", "space_group": "C2/m", "property": "plasma frequency and Fermi velocity", "method": {"name": "r²SCAN", "program": "The DFT code and BoltzTraP2 26.3.1", "known_error": "In our tests on 28 metals, its plasma frequencies missed the measured ones by 13% in the median and were mostly too high, most of all in the magnets Fe and FeSn, at 1.7 and 2.6 times the measured."}, "notes": ["BoltzTraP2 interpolated the bands from 1352 irreducible k-points. The sums over the Fermi surface are at 300 K, without spin–orbit coupling. The plasma frequency is Drude's, unscreened. All electrons are taken to have one mean free path λ, which isn't calculated. Correlations that make electrons heavier are left out.", "These are the figures of the magnetic order that is given, and can change much with that order.", "The remaining notes are on the crystal's structure and ground state.", "r²SCAN puts the magnetic metals Cr, Fe and Co too low in energy beside many of their compounds, so one that has been made can seem unstable, most of all where that element is among its competing phases.", "r²SCAN can give a metal moments that are too large, or that the real one lacks, and can choose the wrong order."], "structure": {"cell": {"a": 13.476, "b": 2.721, "c": 7.643, "beta": 123.31}, "sites": [["Fe", "4i", 0.3367, 0, 0.0079], ["Ni", "2a", 0, 0, 0], ["Ni", "4i", 0.1216, 0, 0.6887], ["Pd", "4i", 0.2195, 0, 0.3174], ["Pd", "4i", 0.453, 0, 0.6618]], "relaxed_in": "r²SCAN", "starting_structure": "a calculated one from the Alexandria database"}, "values": {"plasma_frequency_eV": 5.43, "rms_fermi_velocity_1e5_m_per_s": 4.03, "resistivity_times_mean_free_path_1e-16_ohm_m2": 10.1, "lowest_plasma_frequency_eV": 4.67, "highest_plasma_frequency_eV": 6.15, "resistivity_times_mean_free_path_along_best_axis_1e-16_ohm_m2": 7.24, "resistivity_times_mean_free_path_along_worst_axis_1e-16_ohm_m2": 16.2, "spin_polarisation_of_current_percent": 67}, "ground_state": {"method": "r²SCAN", "program": "dft", "energy_above_hull_meV_per_atom": 95, "magnetic_order": "ferromagnetic"}, "notes_on_the_results": {"notes": ["The plasma frequency is 6.15 eV along b, 5.37 at 6° from a and 4.67 at 6° from the normal to the ab plane, with a root mean square of 5.43.", "The resistivity times λ is 7.24 × 10⁻¹⁶ Ω m² along b, 10.4 along a and 16.2 normal to the ab plane, with a harmonic mean of 10.1.", "The mean plasma frequency is 4.97 eV for the majority spin and 2.19 eV for the minority spin, which add in squares. In these sums the two spins have 0.13 and 0.77 states per eV and atom, with root-mean-square velocities of 9.69 and 1.76 × 10⁵ m/s. With one relaxation time, the current's spin polarisation is 67%, in favour of the majority spin."]}, "run_times": {"this_property": ["r²SCAN single point with band energies, 9 runs (9 atoms, 875 k-points, spin-polarised): from 38 s to 67 s (both of those: bands at 338 k-points) on 16 vCPUs (Intel Xeon), summing to 8.3 min.", "BoltzTraP2, band interpolation and Boltzmann transport, 3 runs (9 atoms, 20 bands): from 41 s (182 irreducible k-points) to 44 s (1,352 irreducible k-points) on 4 vCPUs (AMD EPYC), summing to 2.1 min.", "Together these used 2.4 vCPU-hours."]}}